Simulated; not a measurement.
{"material": "amorphous Al₀.₈Hf₀.₂O₁.₆ on monolayer WSe₂", "family": "amorphous insulators on monolayer channels", "design": {"channel": "WSe2", "host": "Al", "guest": "Hf", "share": 0.2, "nitrogen": 0}, "what": "one periodic stack of amorphous Al₀.₈Hf₀.₂O₁.₆ and monolayer WSe₂, with two interfaces", "formula": "Al44Hf11W12H8O92Se24", "method": "A stack is periodic, with one perfect trigonal prismatic sheet of 12 formula units between the two faces of a film of the insulator. The film was melted and quenched alone by the learned potential PET-MAD, with every mass set to 25 u, and four hydrogens on each face, which extra anions balance (two H₂O in an oxide). Restraints kept it within 21 Å, the anions apart, and each hydrogen on an anion near its face. That potential, with D3's dispersion, laid the sheet on the film and set the stack's height. Then r²SCAN+rVV10 relaxed its atoms for up to about eight steps at Γ, and r²SCAN at one other k-point lined up the sheet and the film's middle by the potentials at their atoms. The insulator's edges are medians over 6 cells of the glass alone, which PET-MAD quenched and r²SCAN relaxed. They are from PBE0 with 1/ε∞ of exact exchange, in one snapshot of PET-MAD's zero-point and 300 K vibrations. The sheet is cut from the 2H crystal, as r²SCAN+rVV10 relaxes that. Its edges are the free sheet's in HSE06, each moved as spin–orbit coupling moves r²SCAN's. The code is our DFT code, but for the crystal, the spin–orbit shifts and the glass's ε∞, which are VASP's.", "check_against_measurements": {"summary": "This method failed its check, against 20 barriers for holes by photoemission on MoS₂ and WS₂ of one or more layers. A change of insulator was 1.31 eV off (root mean square), where 0.5 was allowed and predicting no change gives 1.28. The values were 1.0 eV off, and the worst, one each of TiO₂ and ZnO, 2.5 eV. Three changes of channel on silica were 0.95 eV off, against 0.57. Six conduction edges by internal photoemission were from 0.4 eV too low to 1.4 eV too high. These figures are from before hydrogen was tethered to the anions in the melt. The channel's gap, which the barrier for electrons subtracts, is unchecked, as are the density, the permittivity and the bonds.", "properties": {}}, "caveats": ["The barriers rest on the dipoles of the film's faces, which the potential and the assumed amount of hydrogen set, and the standard errors leave that out. The potential feels no long-range field, and nothing keeps a film unpolarised. So a stack's barriers are for the film's middle, between faces whose own can differ by 2 eV. An insulator that is grown on a sheet may meet it quite differently, and its screening of the sheet's gap isn't included.", "A stack has a gap if r²SCAN gives it over 0.3 eV at its one k-point. The others are averaged in, and the mean is unsound if they are the majority.", "By our own rule, a cell is partly crystallised if its cations' strongest Bragg peak is over half a perfect crystal's. Glassy ones have 0.15 to 0.4 of it, and some lie between.", "The hybrid's gaps of these glasses can miss those of real films by about 2 eV either way. Silica's is 9.9 eV against a measured 8.9 (Afanas'ev and Stesmans, 2000).", "The quick quench leaves defects in some films, such as molecules of water, or silicon with under four anions."], "this_stack": {"electron_barrier_ev": 1.903, "hole_barrier_ev": 3.414, "r2scan_gap_at_one_k_point_ev": 2.281}, "mean_of_all_stacks": {"electron_barrier_ev": 1.613, "hole_barrier_ev": 3.702, "percent_with_a_gap": 100.0}, "partly_crystallised": false, "strongest_bragg_peak_of_the_cations": 0.205, "closest_pair_across_without_hydrogen": {"atoms": "Se–O", "angstrom": 2.97}, "hydrogens_on_no_anion": 0, "oxygens_with_two_or_more_hydrogens": 0, "quench_ps": 13.8, "structure_from_learned_potential": {"lattice_angstrom": [[11.424, 0.0, 0.0], [-5.712, 9.894, 0.0], [0.0, 0.0, 26.864]], "sites_fractional": [["W", 0.1814, 0.6636, 0.0552], ["Se", 0.8494, 0.3305, 0.9938], ["Se", 0.8477, 0.3304, 0.1164], ["W", 0.3459, 0.995, 0.0551], ["Se", 0.0149, 0.663, 0.9931], ["Se", 0.0141, 0.6636, 0.117], ["W", 0.1815, 0.1629, 0.0547], ["Se", 0.8468, 0.8291, 0.9929], ["Se", 0.8475, 0.8303, 0.1171], ["W", 0.3478, 0.4967, 0.0551], ["Se", 0.0138, 0.163, 0.9933], ["Se", 0.0146, 0.1626, 0.1159], ["W", 0.5139, 0.8298, 0.0552], ["Se", 0.1816, 0.4972, 0.993], ["Se", 0.1811, 0.4966, 0.1172], ["W", 0.5136, 0.3304, 0.0553], ["Se", 0.1803, 0.9957, 0.9928], ["Se", 0.18, 0.9962, 0.1166], ["W", 0.6806, 0.6635, 0.0552], ["Se", 0.3478, 0.3302, 0.9931], ["Se", 0.3469, 0.3292, 0.117], ["W", 0.8463, 0.9953, 0.0548], ["Se", 0.5142, 0.6634, 0.9932], ["Se", 0.5142, 0.6633, 0.1172], ["W", 0.6814, 0.1632, 0.0551], ["Se", 0.3475, 0.8295, 0.9931], ["Se", 0.3477, 0.8304, 0.1173], ["W", 0.8482, 0.4973, 0.055], ["Se", 0.513, 0.1625, 0.9942], ["Se", 0.5138, 0.1628, 0.1164], ["W", 0.0135, 0.8294, 0.0548], ["Se", 0.6809, 0.497, 0.9935], ["Se", 0.6809, 0.4963, 0.117], ["W", 0.0156, 0.3312, 0.055], ["Se", 0.6803, 0.9965, 0.9931], ["Se", 0.6812, 0.9973, 0.117], ["Al", 0.8281, 0.2232, 0.7859], ["O", 0.2096, 0.6145, 0.8245], ["Al", 0.5734, 0.8282, 0.4067], ["Al", 0.9787, 0.13, 0.248], ["O", 0.6065, 0.0004, 0.4162], ["Al", 0.1516, 0.8445, 0.6886], ["O", 0.1509, 0.2624, 0.389], ["O", 0.4984, 0.3085, 0.7905], ["Al", 0.2426, 0.7817, 0.5215], ["Al", 0.8212, 0.3002, 0.6222], ["O", 0.5946, 0.1069, 0.3159], ["Hf", 0.125, 0.1193, 0.5374], ["O", 0.1374, 0.1083, 0.7875], ["O", 0.5676, 0.9351, 0.6485], ["O", 0.2714, 0.8843, 0.467], ["O", 0.821, 0.9019, 0.6487], ["Al", 0.8169, 0.5271, 0.6046], ["O", 0.8596, 0.1631, 0.6179], ["O", 0.8958, 0.885, 0.8192], ["Al", 0.4401, 0.4058, 0.8243], ["O", 0.2739, 0.7975, 0.7218], ["O", 0.1488, 0.9112, 0.7491], ["O", 0.9218, 0.2279, 0.2162], ["Al", 0.4168, 0.6435, 0.4708], ["O", 0.2195, 0.095, 0.3183], ["O", 0.2947, 0.4701, 0.4657], ["O", 0.0981, 0.8412, 0.838], ["O", 0.0986, 0.1175, 0.8748], ["O", 0.6794, 0.236, 0.2201], ["Al", 0.2579, 0.6957, 0.3757], ["O", 0.8525, 0.7931, 0.7338], ["O", 0.8277, 0.9674, 0.447], ["O", 0.1299, 0.7464, 0.3852], ["O", 0.5913, 0.7657, 0.4648], ["O", 0.5318, 0.5183, 0.7124], ["Al", 0.9668, 0.2922, 0.488], ["Al", 0.5135, 0.6383, 0.7451], ["Al", 0.5659, 0.2575, 0.5628], ["O", 0.6566, 0.9217, 0.5506], ["O", 0.9196, 0.2944, 0.4262], ["O", 0.4492, 0.5937, 0.541], ["Al", 0.7353, 0.0959, 0.5625], ["Hf", 0.4628, 0.7799, 0.5794], ["O", 0.1472, 0.6792, 0.5778], ["O", 0.7931, 0.5349, 0.744], ["O", 0.9835, 0.0865, 0.7123], ["O", 0.9539, 0.9754, 0.3568], ["Hf", 0.016, 0.3397, 0.3566], ["Al", 0.2121, 0.2993, 0.4493], ["O", 0.6724, 0.1967, 0.587], ["Hf", 0.8369, 0.9608, 0.7614], ["Al", 0.1063, 0.1388, 0.3438], ["O", 0.0977, 0.1617, 0.6108], ["O", 0.3496, 0.1083, 0.2212], ["O", 0.9311, 0.1566, 0.808], ["O", 0.6996, 0.3089, 0.8992], ["O", 0.0703, 0.0585, 0.2278], ["Hf", 0.5771, 0.5675, 0.5833], ["O", 0.6326, 0.8055, 0.7296], ["O", 0.8105, 0.0265, 0.2715], ["O", 0.9105, 0.3752, 0.7508], ["O", 0.7177, 0.0484, 0.7601], ["O", 0.2382, 0.3588, 0.6815], ["Al", 0.7373, 0.8666, 0.5048], ["Al", 0.1994, 0.0441, 0.2533], ["O", 0.272, 0.1968, 0.4724], ["Al", 0.8939, 0.7696, 0.5247], ["Al", 0.6499, 0.8458, 0.6644], ["O", 0.8324, 0.1208, 0.3628], ["O", 0.5659, 0.7085, 0.6244], ["Al", 0.7911, 0.1075, 0.4281], ["Hf", 0.3595, 0.0872, 0.4685], ["Al", 0.4033, 0.3569, 0.6821], ["O", 0.2898, 0.9344, 0.6473], ["O", 0.9075, 0.3852, 0.8414], ["Hf", 0.685, 0.3785, 0.8349], ["O", 0.1598, 0.5284, 0.3579], ["O", 0.6599, 0.8289, 0.3551], ["Al", 0.9482, 0.9246, 0.4209], ["O", 0.125, 0.9614, 0.4149], ["Al", 0.1915, 0.4592, 0.7139], ["Al", 0.1097, 0.2332, 0.8161], ["O", 0.8116, 0.4222, 0.6618], ["Al", 0.8958, 0.7883, 0.6701], ["O", 0.8047, 0.157, 0.503], ["O", 0.9153, 0.6555, 0.5602], ["O", 0.1318, 0.3962, 0.7767], ["Al", 0.463, 0.2014, 0.7318], ["O", 0.0637, 0.9378, 0.6676], ["O", 0.3246, 0.6853, 0.5154], ["Al", 0.4083, 0.8976, 0.6774], ["O", 0.5506, 0.3265, 0.6875], ["O", 0.0704, 0.4455, 0.5159], ["Hf", 0.7579, 0.1864, 0.2763], ["O", 0.7519, 0.6183, 0.6448], ["O", 0.3945, 0.7115, 0.4124], ["O", 0.6661, 0.2079, 0.8007], ["Hf", 0.2299, 0.9398, 0.3556], ["O", 0.0571, 0.2046, 0.4835], ["Hf", 0.909, 0.7101, 0.7908], ["O", 0.4203, 0.1785, 0.5965], ["Al", 0.6747, 0.495, 0.697], ["O", 0.3082, 0.1863, 0.7106], ["Al", 0.0123, 0.562, 0.5393], ["O", 0.3464, 0.7333, 0.6411], ["Hf", 0.234, 0.8055, 0.7938], ["Al", 0.1364, 0.0565, 0.7228], ["Al", 0.511, 0.0228, 0.3682], ["O", 0.0612, 0.2273, 0.3018], ["Al", 0.1821, 0.6057, 0.6283], ["O", 0.7217, 0.7145, 0.5341], ["Al", 0.0927, 0.7911, 0.4442], ["O", 0.2118, 0.4859, 0.5993], ["O", 0.483, 0.0588, 0.7239], ["O", 0.9952, 0.6902, 0.6768], ["O", 0.0331, 0.6284, 0.7725], ["O", 0.3418, 0.5908, 0.7409], ["Al", 0.562, 0.0396, 0.7772], ["O", 0.9347, 0.9445, 0.5327], ["O", 0.1627, 0.88, 0.2801], ["O", 0.2403, 0.3254, 0.5476], ["O", 0.7953, 0.5781, 0.84], ["O", 0.8921, 0.3508, 0.3088], ["Al", 0.2429, 0.4816, 0.5323], ["O", 0.418, 0.4128, 0.6199], ["O", 0.2122, 0.0013, 0.5397], ["Al", 0.2988, 0.5301, 0.8059], ["Al", 0.0706, 0.9802, 0.8349], ["O", 0.092, 0.5163, 0.6829], ["Al", 0.9477, 0.0773, 0.6459], ["O", 0.5341, 0.4039, 0.8758], ["O", 0.3632, 0.8662, 0.3476], ["O", 0.077, 0.6724, 0.4886], ["O", 0.4029, 0.0803, 0.3939], ["O", 0.3855, 0.9076, 0.5591], ["Al", 0.3248, 0.0093, 0.5886], ["O", 0.5278, 0.1954, 0.5016], ["Al", 0.2352, 0.3456, 0.6133], ["O", 0.2736, 0.3695, 0.8359], ["O", 0.6538, 0.4359, 0.5739], ["Al", 0.9368, 0.5223, 0.7111], ["O", 0.9292, 0.7827, 0.4583], ["O", 0.482, 0.5758, 0.8082], ["O", 0.8981, 0.4345, 0.5794], ["Al", 0.0409, 0.4869, 0.7981], ["Al", 0.8006, 0.9695, 0.3337], ["O", 0.4252, 0.9212, 0.8116], ["H", 0.9798, 0.3199, 0.2062], ["H", 0.6039, 0.2503, 0.2237], ["H", 0.1601, 0.8044, 0.2635], ["H", 0.4135, 0.0829, 0.2325], ["H", 0.9071, 0.3728, 0.877], ["H", 0.6246, 0.2638, 0.9218], ["H", 0.5687, 0.468, 0.9028], ["H", 0.061, 0.115, 0.9072]]}, "structure_after_r2scan": {"lattice_angstrom": [[11.424, 0.0, 0.0], [-5.712, 9.894, 0.0], [0.0, 0.0, 26.864]], "sites_fractional": [["W", 0.1763, 0.6402, 0.0542], ["Se", 0.8453, 0.3075, 0.9923], ["Se", 0.8428, 0.3079, 0.1161], ["W", 0.341, 0.9719, 0.0544], ["Se", 0.0097, 0.6403, 0.9918], ["Se", 0.0091, 0.6401, 0.1162], ["W", 0.1771, 0.1395, 0.0544], ["Se", 0.842, 0.8064, 0.9919], ["Se", 0.8431, 0.8072, 0.1168], ["W", 0.3425, 0.4728, 0.0546], ["Se", 0.0093, 0.1399, 0.9929], ["Se", 0.0098, 0.1396, 0.1158], ["W", 0.5094, 0.8075, 0.0544], ["Se", 0.1768, 0.4737, 0.9921], ["Se", 0.1761, 0.4738, 0.1168], ["W", 0.5089, 0.3072, 0.0547], ["Se", 0.1756, 0.9729, 0.9917], ["Se", 0.1752, 0.9723, 0.1166], ["W", 0.6763, 0.6408, 0.0547], ["Se", 0.3427, 0.3068, 0.9922], ["Se", 0.3423, 0.3061, 0.1171], ["W", 0.8415, 0.9722, 0.0543], ["Se", 0.5092, 0.64, 0.9924], ["Se", 0.5093, 0.6405, 0.1167], ["W", 0.6774, 0.1406, 0.0542], ["Se", 0.3426, 0.8064, 0.992], ["Se", 0.3423, 0.8067, 0.1167], ["W", 0.8428, 0.4734, 0.0539], ["Se", 0.5079, 0.1391, 0.9933], ["Se", 0.5093, 0.1393, 0.1162], ["W", 0.0089, 0.807, 0.054], ["Se", 0.6757, 0.4747, 0.9927], ["Se", 0.6765, 0.4735, 0.1167], ["W", 0.0101, 0.3078, 0.0545], ["Se", 0.6758, 0.9734, 0.992], ["Se", 0.6763, 0.9743, 0.1168], ["Al", 0.8276, 0.2297, 0.7863], ["O", 0.2094, 0.6184, 0.8244], ["Al", 0.5742, 0.834, 0.4068], ["Al", 0.9801, 0.1339, 0.2478], ["O", 0.6086, 0.0066, 0.4163], ["Al", 0.1567, 0.8527, 0.6885], ["O", 0.1506, 0.2653, 0.3894], ["O", 0.4996, 0.3117, 0.7913], ["Al", 0.2444, 0.7884, 0.5215], ["Al", 0.8204, 0.3071, 0.6226], ["O", 0.5996, 0.1128, 0.316], ["Hf", 0.1277, 0.1261, 0.5374], ["O", 0.1139, 0.0989, 0.7867], ["O", 0.5706, 0.9409, 0.6495], ["O", 0.2749, 0.8905, 0.4669], ["O", 0.824, 0.9082, 0.6484], ["Al", 0.8185, 0.5351, 0.6049], ["O", 0.8592, 0.1702, 0.618], ["O", 0.8852, 0.8824, 0.8227], ["Al", 0.4408, 0.4096, 0.8245], ["O", 0.2758, 0.8003, 0.7212], ["O", 0.1668, 0.9275, 0.7483], ["O", 0.9265, 0.2333, 0.2157], ["Al", 0.4185, 0.6492, 0.4711], ["O", 0.2222, 0.1006, 0.3184], ["O", 0.2957, 0.4755, 0.4659], ["O", 0.0925, 0.843, 0.8364], ["O", 0.0987, 0.1216, 0.8747], ["O", 0.6815, 0.2409, 0.2192], ["Al", 0.2596, 0.7008, 0.3756], ["O", 0.8657, 0.8092, 0.735], ["O", 0.8302, 0.9738, 0.4473], ["O", 0.133, 0.7526, 0.3855], ["O", 0.5924, 0.7731, 0.4653], ["O", 0.5334, 0.5233, 0.7129], ["Al", 0.9673, 0.2987, 0.4881], ["Al", 0.5146, 0.6432, 0.7457], ["Al", 0.5656, 0.2642, 0.5627], ["O", 0.6582, 0.9286, 0.5509], ["O", 0.9207, 0.3007, 0.4264], ["O", 0.4514, 0.6002, 0.5408], ["Al", 0.7353, 0.1027, 0.5626], ["Hf", 0.465, 0.7855, 0.5789], ["O", 0.1492, 0.6855, 0.578], ["O", 0.795, 0.546, 0.7433], ["O", 0.9839, 0.0966, 0.711], ["O", 0.9555, 0.9801, 0.3569], ["Hf", 0.0168, 0.3438, 0.3563], ["Al", 0.2126, 0.3046, 0.4495], ["O", 0.6721, 0.2036, 0.5871], ["Hf", 0.8451, 0.9724, 0.7632], ["Al", 0.1081, 0.1437, 0.3435], ["O", 0.0981, 0.1683, 0.6104], ["O", 0.3488, 0.1132, 0.2198], ["O", 0.9291, 0.1636, 0.8099], ["O", 0.6942, 0.3051, 0.9019], ["O", 0.0703, 0.0602, 0.2288], ["Hf", 0.5791, 0.5747, 0.5834], ["O", 0.6369, 0.8094, 0.7301], ["O", 0.8119, 0.0314, 0.2716], ["O", 0.9086, 0.3826, 0.7515], ["O", 0.7202, 0.0543, 0.7597], ["O", 0.2386, 0.3647, 0.6812], ["Al", 0.7393, 0.8737, 0.5051], ["Al", 0.2012, 0.0478, 0.2535], ["O", 0.272, 0.201, 0.4725], ["Al", 0.8963, 0.777, 0.5248], ["Al", 0.6531, 0.8515, 0.6651], ["O", 0.8367, 0.1262, 0.3633], ["O", 0.5695, 0.7158, 0.6243], ["Al", 0.7935, 0.1134, 0.428], ["Hf", 0.3614, 0.0932, 0.468], ["Al", 0.4039, 0.3635, 0.6826], ["O", 0.2943, 0.9415, 0.6471], ["O", 0.9073, 0.3908, 0.8424], ["Hf", 0.6808, 0.3767, 0.838], ["O", 0.1609, 0.5333, 0.3581], ["O", 0.6605, 0.8357, 0.3551], ["Al", 0.9519, 0.9328, 0.4212], ["O", 0.1284, 0.9678, 0.4146], ["Al", 0.1908, 0.4634, 0.7141], ["Al", 0.1066, 0.2351, 0.8167], ["O", 0.8107, 0.4295, 0.6624], ["Al", 0.8997, 0.7964, 0.6707], ["O", 0.8052, 0.1637, 0.5033], ["O", 0.9167, 0.6621, 0.5604], ["O", 0.1295, 0.4003, 0.7766], ["Al", 0.4629, 0.206, 0.7323], ["O", 0.068, 0.9452, 0.668], ["O", 0.3256, 0.6911, 0.5154], ["Al", 0.4107, 0.9022, 0.6772], ["O", 0.5499, 0.3302, 0.6876], ["O", 0.0711, 0.452, 0.5163], ["Hf", 0.7604, 0.1913, 0.2752], ["O", 0.7536, 0.6257, 0.6452], ["O", 0.3959, 0.7159, 0.4124], ["O", 0.6653, 0.2098, 0.8022], ["Hf", 0.2334, 0.9459, 0.3553], ["O", 0.0582, 0.2118, 0.4842], ["Hf", 0.904, 0.7112, 0.793], ["O", 0.4179, 0.185, 0.5952], ["Al", 0.6756, 0.4984, 0.6965], ["O", 0.3085, 0.196, 0.7133], ["Al", 0.0134, 0.5692, 0.5397], ["O", 0.3493, 0.739, 0.6405], ["Hf", 0.2347, 0.8125, 0.7925], ["Al", 0.1369, 0.0615, 0.7224], ["Al", 0.5142, 0.0296, 0.3679], ["O", 0.0626, 0.232, 0.3016], ["Al", 0.1843, 0.612, 0.6285], ["O", 0.7237, 0.7211, 0.5339], ["Al", 0.0957, 0.7982, 0.4442], ["O", 0.2136, 0.4923, 0.5991], ["O", 0.4849, 0.0646, 0.7242], ["O", 0.9985, 0.6985, 0.6774], ["O", 0.0333, 0.6353, 0.7725], ["O", 0.342, 0.5938, 0.7411], ["Al", 0.5631, 0.0427, 0.7773], ["O", 0.9363, 0.9515, 0.5329], ["O", 0.1666, 0.8852, 0.2802], ["O", 0.2434, 0.3322, 0.5475], ["O", 0.792, 0.5756, 0.8414], ["O", 0.8932, 0.3544, 0.3086], ["Al", 0.2436, 0.4873, 0.5322], ["O", 0.4201, 0.4203, 0.6203], ["O", 0.2116, 0.0037, 0.5396], ["Al", 0.2976, 0.5329, 0.8058], ["Al", 0.0603, 0.9785, 0.837], ["O", 0.0922, 0.5216, 0.6828], ["Al", 0.9477, 0.0849, 0.6454], ["O", 0.5299, 0.4037, 0.8767], ["O", 0.3666, 0.8719, 0.3479], ["O", 0.0789, 0.6797, 0.489], ["O", 0.4064, 0.0874, 0.3937], ["O", 0.3881, 0.9142, 0.559], ["Al", 0.3258, 0.015, 0.5883], ["O", 0.5291, 0.2031, 0.5012], ["Al", 0.2371, 0.352, 0.6131], ["O", 0.2725, 0.3696, 0.834], ["O", 0.6554, 0.4426, 0.5741], ["Al", 0.9381, 0.5308, 0.7116], ["O", 0.9329, 0.7912, 0.4586], ["O", 0.4814, 0.5791, 0.8088], ["O", 0.8996, 0.4418, 0.5802], ["Al", 0.0404, 0.4932, 0.7987], ["Al", 0.8023, 0.975, 0.3338], ["O", 0.4258, 0.9234, 0.8113], ["H", 0.9843, 0.3258, 0.2062], ["H", 0.6127, 0.2655, 0.2221], ["H", 0.1635, 0.81, 0.263], ["H", 0.4179, 0.0936, 0.2299], ["H", 0.9101, 0.3768, 0.8777], ["H", 0.618, 0.2368, 0.9202], ["H", 0.5612, 0.4631, 0.9051], ["H", 0.0701, 0.1244, 0.9083]]}, "definitions": "The barrier for holes is the channel's valence edge less the insulator's, and that for electrons is the insulator's conduction edge less the channel's. By our own rule, the glass's valence edge passes over one filled level for every 20 anions, which in oxides usually puts it 0.2 to 0.7 eV under the highest, and with nitrogen can put it further. Its conduction edge passes over up to as many empty levels that are spread over fewer than ten atoms.", "run_times": ["r²SCAN and HSE06 on the channel in our DFT code, 2 runs (3 to 12 atoms): 24 to 45 s each on 16 vCPUs (AMD EPYC, Intel Xeon).", "melt, quench and vibrations of the glass with PET-MAD, 6 runs (117 atoms): 940 to 1,363 s each on 4 vCPUs (Intel Xeon).", "r²SCAN relaxation of the glass in our DFT code, 6 runs (117 atoms): 84 to 136 s each on 16 vCPUs (AMD EPYC).", "levels of the glass in our DFT code, once with HSE06 and twice with dielectric-dependent PBE0, 6 runs (117 atoms): 218 to 411 s each on 16 vCPUs (AMD EPYC).", "melt and quench of the film with PET-MAD, 16 runs (155 atoms): 2,540 to 5,944 s each on 4 vCPUs (AMD EPYC).", "relaxation of the sheet on the film with PET-MAD and D3, 16 runs (191 atoms): 163 to 2,633 s each on 4 vCPUs (AMD EPYC, Intel Xeon).", "r²SCAN+rVV10 relaxation of the stack in our DFT code, 16 runs (191 atoms): 76 to 162 s each on 16 vCPUs (AMD EPYC, Intel Xeon)."]}